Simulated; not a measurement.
{"film": "amorphous In₂O₃", "defect": "one added H", "series": "Added H atoms in amorphous In₂O₃, from site to site", "method": "Plane-wave PAW DFT in our DFT code, at the one k-point (¼, ¼, ¼) and at the film's own fixed lattice. r²SCAN found the structures, with the middle of a smooth cutoff at 330 eV in the searches and then at 540 eV. HSE06, DD-PBE0 and HISS are single points at those structures, at 510 eV. DD-PBE0 has 1/ε∞ = 0.243 of exact exchange, by the film's calculated ε∞, and HISS is a double range-separated hybrid. An even number of electrons was relaxed without spin, and then tested for a lower magnetic state in r²SCAN, but in the hybrids only at saddles with a narrow gap. \"HSE06, relaxed\" is no single point, but has each structure converged again in HSE06. At each charge DFT relaxed starting structures about the site, and for a full shell that stayed there a learned potential proposed more. The lowest form at the site was taken, which needn't be the lowest in the cell. Where hops were searched, it then settled, step by step, into any lower minimum that it reaches with its electrons kept, either over less than 0.2 eV or, if that minimum is no hop away, by a way no higher than its lowest hop. Values are for the settled form unless they say otherwise. H was searched throughout one sphere, of radius 3.5 Å about an O, so its forms lie at different places. At +1 it's a hydroxyl. At −1 it was searched as H⁻ on metal, and separately as a hydroxyl beside two electrons that metals trap within 4.2 Å of the H, and a level takes the lower of those in each method unless it says otherwise. That second search mostly began by drawing two metals together as the O between them made way. It had no learned potential, hops or settling, so how fast its form arises is unknown, and charge 0 wasn't started from it. A hop moves an O or H by over 1.5 Å to another site, or changes what an H is bonded to. It keeps any trapped electrons at every minimum and saddle on its way, and in r²SCAN has a barrier back of at least 0.15 eV. Its barrier is r²SCAN's highest saddle over the start, with no zero-point energy or correction for images. Where it has several, those within 0.1 eV of that one were tested too, and some lower ones, as where its prefactor is large. Its rate adds the waiting time over any of them that lengthens the wait by a quarter or more in some method. An untested one may still be the slowest. A rate is along that one way, and counts no time in any minimum but the start. A hop's end may fall further. A single hop may be undone, so these aren't the activation energies of diffusion. Climbing-image nudged elastic bands (NEBs) ran towards the likeliest neighbouring minima. A saddle was sought at each hump, and any that converged was relaxed down both sides, until saddles, or NEBs with no hump, joined the two ends, or a few rounds had run. The lowest hops found are given, with each sort of end in turn. Rates are from harmonic transition-state theory with quantum modes and no thermal expansion, times Skodje and Truhlar's tunnelling factor for a parabolic barrier. A prefactor is one saddle's rate divided by exp(−barrier/kT), so it includes the zero-point energy, which the barrier leaves out. Every method's rate has r²SCAN's prefactor, in which any other mode within 15 cm⁻¹ of zero counts as 15. The modes are the whole cell's, at the lower cutoff. Structures and charges are r²SCAN's. In, Ga and Zn count as bonded to O within 2.65, 2.35 and 2.5 Å, and to H within 2.45, 2.2 and 2.25. A bond to O is broken or made if it passes that by 0.15 Å on both sides. Coordinates are in Å from the O, the vacant site, the H or the middle of two H.", "film's_making": "The film is modelled by 7 cubic, periodic and stoichiometric cells of 180 atoms, with no surface and no hydrogen of their own. A learned potential cooled each from a melt, at 30 K/ps from 1,900 to 700 K, at no pressure. Most compositions were cooled more slowly, but those like this one then tend to crystallise. 5 more of this film's cells were dropped for beginning to crystallise. r²SCAN relaxed the cells to zero pressure, though a cube keeps a shear stress of about 1 GPa, and aged them: it put a vacancy (neutral, and +2) or a proton at each O, or a hydride beside each metal atom, relaxed, undid that and relaxed again, and kept any form that was over 0.04 eV lower with no O–O or metal–metal bond. A wider search can still find lower ones. A sputtered or ALD film isn't made so, and its structure may differ.", "known_errors": "At 34 sites r²SCAN's search was repeated with twice the effort and another seed. Of their 50 lowest barriers, 37 stayed within 0.05 eV. The rest moved by a median of 24%, and three several-fold, mostly as the defect began in another form. At the full cutoff and with opposite finite differences, 12 hops' r²SCAN prefactors moved by 0.08 of a decade (root mean square; 20%), but the harmonic approximation itself wasn't tested. Converged again in cells eight times as large, in r²SCAN at the lower cutoff, 61 barriers moved by 0.10 eV (root mean square; 12% of their mean), and most where the defect rearranges the film widely. Nine more had saddles whose filled level lay over r²SCAN's conduction edge or within 0.3 eV of it, and at least four of those ionised. Even with their electrons kept at the defect, the nine fell by 25% on average (17% in HSE06 at those structures), and two by over 75%. At the same structures, 31 r²SCAN barriers differed in VASP by 0.05 eV (root mean square; 6%). Against the RPA at the same structures, 36 barriers of defects with H were on average 12% lower in r²SCAN, and 7 to 8% in HSE06 and DD-PBE0, while HISS's scattered by 12%. For 24 of bare vacancies, the root mean square difference was 5% in HSE06 and DD-PBE0, 10% in r²SCAN and 14% in HISS. ", "lab_check": "We found no measurement of single hops in a film, or of H⁻'s, so only H⁺'s long-range diffusion was tested. For H⁺ in crystalline In₂O₃, HSE06's diffusivity at 450 °C was 6 times the measured one, within our bar of 30 times, but its activation energy was 44% (0.21 eV) too high, which misses our bar of 25%. In amorphous InGaZnO₄, HSE06's diffusivity (a geometric mean of eight cells) was off from four measured ones by a factor of 12 (from the logarithms' root mean square), within the bar of 30, being about 12 times too low at 100 °C and 19 times too high at 400. Its activation energy was 54% (0.44 eV) over the slope through those four, which misses the bar of 25%, and the other methods' were 46 to 68% over. The search was widened after the first comparison, in which HSE06 had a factor of 14 and 61%. The four are from one study, by way of a later paper's figure, of films rich in H whose ratio we took to be 1:1:1, and don't lie on one line: deuterium's slope up to 200 °C is 0.89 eV, and H's from 300 °C is 1.29. In crystalline ZnO, where we set no bar as measured slopes disagree, HSE06's diffusivity at 300 °C was about 85 times two measured ones, which traps may lower. Models of films' anneals and transistors' drift that were built on like calculations have missed their tests against measurements.", "cell": {"atoms": "In72 O108", "side_Å": 13.46, "film's_density_g/cm³": 6.77}, "site": "cell 3, site 165, an O that was chosen at random, apart from its cell's others", "charges": [{"charge": "+1", "start": {"hydrogen_is": "a hydroxyl", "hydrogen": [{"nearest_O_Å": 0.989, "next_O_Å": 1.84, "between_those_O_Å": 2.83, "nearest_O's_metals": "In at 2.14 Å (5 O), In at 2.25 Å (6 O)", "Bader_charge_e": 0.61}]}, "search": "28 relaxations at neighbouring places, 73 NEBs and 79 saddles, after pooling with another search in this cell", "hops": [{"hop": "the proton moves to another O", "saddles_on_the_way": 2, "at_the_highest": "a rearrangement on the way", "H_moves_Å": [0.79], "film's_change": {"furthest_move": "O by 0.85 Å", "move_over_0.5_Å": "3 O and 2 In", "bonds_broken": "3 In–O", "bonds_made": "4 In–O"}, "saddle": {"its_unstable_mode_moves_most": "O", "hydrogen": [{"nearest_O_Å": 0.992, "next_O_Å": 1.79, "between_those_O_Å": 2.74, "nearest_O's_metals": "In at 2.12 Å (5 O), In at 2.23 Å (6 O), In at 2.47 Å (5 O)", "Bader_charge_e": 0.62}], "moving_O's_metals": "In at 2.07 Å (6 O), In at 2.14 Å (6 O), In at 2.25 Å (6 O)", "atoms_within_3.5_Å_of_the_moving_O_xyz": "O 0.00 0.00 0.00; In -1.63 -0.98 0.82; In 1.36 -0.90 -1.39; In 1.18 1.84 0.52; In -0.88 1.66 -2.00; O 2.48 0.98 -0.89; O -0.89 2.74 -0.16; O 0.37 0.20 -2.93; In 1.06 -1.94 2.09; O 1.95 -2.41 0.21; O 0.13 2.15 2.27; O -0.61 -0.81 2.96; O -0.57 -2.99 1.13; O -3.02 0.79 1.00; O -2.79 -1.82 -0.77", "imaginary_wavenumber_cm⁻¹": 97}, "end": {"hydrogen_is": "a hydroxyl", "hydrogen": [{"nearest_O_Å": 0.996, "next_O_Å": 1.74, "between_those_O_Å": 2.71, "nearest_O's_metals": "In at 2.11 Å (5 O), In at 2.24 Å (6 O), In at 2.51 Å (5 O)", "Bader_charge_e": 0.62}]}, "end_over_the_start_eV": {"r²SCAN": 0.11, "HSE06": 0.1, "DD-PBE0": 0.1, "HISS": 0.12, "HSE06, relaxed": 0.09}, "barrier_eV": {"r²SCAN": 0.39, "HSE06": 0.38, "DD-PBE0": 0.38, "HISS": 0.39, "HSE06, relaxed": 0.37}, "barrier's_range_across_methods": {"eV": 0.02, "percent_of_their_mean": 6}, "zero-point_change_eV": -0.04, "other_saddles_that_slow_it": [{"over_r²SCAN's_highest_eV": {"r²SCAN": -0.05, "HSE06": 0.0, "DD-PBE0": 0.0, "HISS": 0.07}, "imaginary_wavenumber_cm⁻¹": 677, "zero-point_change_eV": -0.14, "prefactor_THz": {"100 °C": 770.0, "250 °C": 280.0, "400 °C": 170.0}}], "rates": {"100 °C": {"prefactor_THz": 110.0, "log10_of_the_rate_per_second": {"r²SCAN": 8.7, "HSE06": 8.8, "DD-PBE0": 8.9, "HISS": 8.4, "HSE06, relaxed": 9.0}, "range_in_decades": 0.6, "H's_rate_over_D's": 1.1}, "250 °C": {"prefactor_THz": 98.0, "log10_of_the_rate_per_second": {"r²SCAN": 10.2, "HSE06": 10.2, "DD-PBE0": 10.2, "HISS": 9.8, "HSE06, relaxed": 10.3}, "range_in_decades": 0.5, "H's_rate_over_D's": 1.2}, "400 °C": {"prefactor_THz": 94.0, "log10_of_the_rate_per_second": {"r²SCAN": 10.9, "HSE06": 10.9, "DD-PBE0": 10.9, "HISS": 10.6, "HSE06, relaxed": 11.0}, "range_in_decades": 0.5, "H's_rate_over_D's": 1.2}}, "notes": ["Its rates, and H's over D's (in r²SCAN), count the other saddle given too, while the barrier and the prefactor beside them are those of r²SCAN's highest alone. A height over it is from single points at both saddles, as the search left them, with spin tested only at a narrow gap. Relaxed HSE06 takes HSE06's."]}, {"hop": "the proton moves to another O", "saddles_on_the_way": 2, "H_moves_Å": [1.23], "film's_change": {"furthest_move": "In by 0.89 Å", "move_over_0.5_Å": "2 In and 4 O", "bonds_broken": "6 In–O", "bonds_made": "4 In–O"}, "saddle": {"its_unstable_mode_moves_most": "H", "hydrogen": [{"nearest_O_Å": 1.239, "next_O_Å": 1.25, "between_those_O_Å": 2.42, "nearest_O's_metals": "In at 2.18 Å (6 O), In at 2.21 Å (6 O), In at 2.31 Å (6 O)", "Bader_charge_e": 0.61}], "atoms_within_3.5_Å_of_the_moving_H_xyz": "H 0.00 0.00 0.00; O -1.04 0.60 0.31; O 1.19 -0.06 -0.38; In 0.20 2.13 -0.71; O -0.74 -2.05 0.87; In -1.14 -0.56 2.30; In 2.41 0.73 1.20; In -2.51 0.34 -1.27; O 0.85 0.58 2.70; O -0.99 1.50 -2.45; In 1.87 -1.51 -1.87; O 1.42 2.68 1.00; O -2.59 -1.68 -1.45", "imaginary_wavenumber_cm⁻¹": 1139}, "end": {"hydrogen_is": "a hydroxyl", "hydrogen": [{"nearest_O_Å": 0.991, "next_O_Å": 1.93, "between_those_O_Å": 2.65, "nearest_O's_metals": "In at 2.20 Å (6 O), In at 2.27 Å (6 O), In at 2.41 Å (6 O)", "Bader_charge_e": 0.61}]}, "end_over_the_start_eV": {"r²SCAN": 0.73, "HSE06": 0.69, "DD-PBE0": 0.7, "HISS": 0.71, "HSE06, relaxed": 0.68}, "barrier_eV": {"r²SCAN": 1.03, "HSE06": 1.04, "DD-PBE0": 1.04, "HISS": 1.14, "HSE06, relaxed": 1.02}, "barrier's_range_across_methods": {"eV": 0.12, "percent_of_their_mean": 11}, "zero-point_change_eV": -0.15, "rates": {"100 °C": {"prefactor_THz": 4600.0, "log10_of_the_rate_per_second": {"r²SCAN": 1.8, "HSE06": 1.7, "DD-PBE0": 1.6, "HISS": 0.3, "HSE06, relaxed": 1.8}, "range_in_decades": 1.6, "H's_rate_over_D's": 5.2}, "250 °C": {"prefactor_THz": 1100.0, "log10_of_the_rate_per_second": {"r²SCAN": 5.2, "HSE06": 5.1, "DD-PBE0": 5.0, "HISS": 4.1, "HSE06, relaxed": 5.2}, "range_in_decades": 1.1, "H's_rate_over_D's": 3.1}, "400 °C": {"prefactor_THz": 550.0, "log10_of_the_rate_per_second": {"r²SCAN": 7.1, "HSE06": 7.0, "DD-PBE0": 7.0, "HISS": 6.2, "HSE06, relaxed": 7.1}, "range_in_decades": 0.9, "H's_rate_over_D's": 2.4}}}, {"hop": "the proton moves to another O", "saddles_on_the_way": 5, "at_the_highest": "H turns on its O", "H_moves_Å": [2.83], "film's_change": {"furthest_move": "In by 0.99 Å", "move_over_0.5_Å": "2 In and 4 O", "bonds_broken": "4 In–O", "bonds_made": "4 In–O"}, "saddle": {"its_unstable_mode_moves_most": "H", "hydrogen": [{"nearest_O_Å": 0.963, "next_O_Å": 2.73, "between_those_O_Å": 3.33, "nearest_O's_metals": "In at 2.17 Å (5 O), In at 2.23 Å (6 O)", "Bader_charge_e": 0.51}], "atoms_within_3.5_Å_of_the_moving_H_xyz": "H 0.00 0.00 0.00; O -0.64 0.06 -0.72; In 0.18 -1.50 -1.98; In 1.02 1.42 1.95; In -1.61 2.06 -0.46; O 2.12 1.71 0.16; O 1.89 -0.44 -2.37; O -0.36 2.85 1.10; O -0.86 0.82 2.87; O 1.34 -2.75 -0.58; O -2.47 -1.82 0.97; O 2.03 -0.42 2.49; O -0.07 2.92 -1.76; O -3.21 1.16 0.69", "imaginary_wavenumber_cm⁻¹": 524}, "end": {"hydrogen_is": "a hydroxyl", "hydrogen": [{"nearest_O_Å": 0.995, "next_O_Å": 1.75, "between_those_O_Å": 2.54, "nearest_O's_metals": "In at 2.13 Å (6 O), In at 2.17 Å (5 O), In at 2.18 Å (5 O)", "Bader_charge_e": 0.61}]}, "end_over_the_start_eV": {"r²SCAN": 0.94, "HSE06": 0.97, "DD-PBE0": 0.97, "HISS": 1.05, "HSE06, relaxed": 0.97}, "barrier_eV": {"r²SCAN": 1.21, "HSE06": 1.15, "DD-PBE0": 1.16, "HISS": 1.12, "HSE06, relaxed": 1.15}, "barrier's_range_across_methods": {"eV": 0.09, "percent_of_their_mean": 7}, "zero-point_change_eV": -0.03, "other_saddles_that_slow_it": [{"over_r²SCAN's_highest_eV": {"r²SCAN": -0.18, "HSE06": -0.08, "DD-PBE0": -0.08, "HISS": 0.07}, "imaginary_wavenumber_cm⁻¹": 714, "zero-point_change_eV": -0.14, "prefactor_THz": {"100 °C": 2000.0, "250 °C": 790.0, "400 °C": 480.0}}], "rates": {"100 °C": {"prefactor_THz": 95.0, "log10_of_the_rate_per_second": {"r²SCAN": -2.4, "HSE06": -1.6, "DD-PBE0": -1.7, "HISS": -1.3, "HSE06, relaxed": -1.6}, "range_in_decades": 1.0, "H's_rate_over_D's": 1.5}, "250 °C": {"prefactor_THz": 94.0, "log10_of_the_rate_per_second": {"r²SCAN": 2.3, "HSE06": 2.9, "DD-PBE0": 2.8, "HISS": 3.0, "HSE06, relaxed": 2.9}, "range_in_decades": 0.6, "H's_rate_over_D's": 1.4}, "400 °C": {"prefactor_THz": 97.0, "log10_of_the_rate_per_second": {"r²SCAN": 4.9, "HSE06": 5.3, "DD-PBE0": 5.3, "HISS": 5.4, "HSE06, relaxed": 5.4}, "range_in_decades": 0.4, "H's_rate_over_D's": 1.3}}, "notes": ["Its rates, and H's over D's (in r²SCAN), count the other saddle given too, while the barrier and the prefactor beside them are those of r²SCAN's highest alone. A height over it is from single points at both saddles, as the search left them, with spin tested only at a narrow gap. Relaxed HSE06 takes HSE06's."]}]}, {"charge": "−1", "start": {"hydrogen_is": "H on metal", "hydrogen": [{"nearest_O_Å": 2.474, "its_metals": "In at 2.00 Å (5 O), In at 2.03 Å (4 O)", "Bader_charge_e": -0.46}]}, "search": "41 relaxations at neighbouring places, 14 NEBs and 19 saddles", "ionising": "It can give electrons to the conduction band, as it becomes a hydroxyl. In r²SCAN the lowest such way found has its top 0.66 eV over the start. That is only an upper bound, and has no rate, since the band lies well over its true edge at this k-point. That way is lower than any hop that was found at this charge, so in r²SCAN it would probably ionise first.", "hops": [{"hop": "H moves among the metals", "saddles_on_the_way": 1, "H_moves_Å": [4.17], "film's_change": {"furthest_move": "O by 1.00 Å", "move_over_0.5_Å": "3 O and 1 In", "bonds_broken": "2 In–O", "bonds_made": "2 In–O"}, "saddle": {"its_unstable_mode_moves_most": "H", "hydrogen": [{"nearest_O_Å": 2.37, "its_metals": "In at 1.92 Å (4 O), In at 2.17 Å (4 O)", "Bader_charge_e": -0.42}], "atoms_within_3.5_Å_of_the_moving_H_xyz": "H 0.00 0.00 0.00; In 0.85 0.13 1.72; In 1.42 -1.00 -1.30; O 1.60 -1.62 0.66; O 0.84 0.77 -2.11; O -0.63 1.63 1.81; In -1.94 -1.45 -1.03; O -2.39 -0.84 0.92; O -0.10 -2.46 -1.76; In -2.61 1.17 1.18; O -2.32 1.96 -0.72; O -0.23 -1.00 3.13; In 2.13 2.19 -1.32; O 3.31 0.70 -0.13; O -1.94 -0.28 -2.79", "imaginary_wavenumber_cm⁻¹": 142}, "end": {"hydrogen_is": "H on metal", "hydrogen": [{"nearest_O_Å": 2.495, "its_metals": "In at 1.76 Å (5 O)", "Bader_charge_e": -0.38}]}, "end_over_the_start_eV": {"r²SCAN": 0.4, "HSE06": 0.43, "DD-PBE0": 0.42, "HISS": 0.42, "HSE06, relaxed": 0.41}, "barrier_eV": {"r²SCAN": 0.78, "HSE06": 0.8, "DD-PBE0": 0.8, "HISS": 0.81, "HSE06, relaxed": 0.79}, "barrier's_range_across_methods": {"eV": 0.03, "percent_of_their_mean": 4}, "zero-point_change_eV": 0.01, "rates": {"100 °C": {"prefactor_THz": 0.13, "log10_of_the_rate_per_second": {"HSE06": 0.3, "DD-PBE0": 0.3, "HISS": 0.2, "HSE06, relaxed": 0.4}, "range_in_decades": 0.2, "H's_rate_over_D's": 1.1}, "250 °C": {"prefactor_THz": 0.13, "log10_of_the_rate_per_second": {"HSE06": 3.4, "DD-PBE0": 3.4, "HISS": 3.4, "HSE06, relaxed": 3.5}, "range_in_decades": 0.1, "H's_rate_over_D's": 1.1}, "400 °C": {"prefactor_THz": 0.13, "log10_of_the_rate_per_second": {"HSE06": 5.1, "DD-PBE0": 5.1, "HISS": 5.1, "HSE06, relaxed": 5.2}, "range_in_decades": 0.1, "H's_rate_over_D's": 1.1}}, "notes": ["At the saddle, in r²SCAN, the highest filled level lies over the conduction edge or within 0.3 eV of it, so in a larger cell the band may take its electrons."]}, {"hop": "H moves among the metals", "saddles_on_the_way": 1, "H_moves_Å": [3.83], "film's_change": {"furthest_move": "O by 0.76 Å", "move_over_0.5_Å": "1 O", "bonds_broken": "2 In–O", "bonds_made": "1 In–O"}, "saddle": {"its_unstable_mode_moves_most": "H", "hydrogen": [{"nearest_O_Å": 2.135, "its_metals": "In at 1.79 Å (5 O)", "Bader_charge_e": -0.18}], "atoms_within_3.5_Å_of_the_moving_H_xyz": "H 0.00 0.00 0.00; In 1.63 0.14 -0.73; O -0.89 -0.38 1.90; O 0.48 -1.55 -1.67; O 1.30 1.80 0.77; O -2.71 -0.08 -0.35; In 0.56 -1.72 2.48; In -2.64 1.94 -0.13; O 2.99 -1.35 0.32; O 1.32 0.84 -2.98; In -2.95 -0.90 1.53; O -1.12 3.02 -1.32; O -1.60 2.63 1.64", "imaginary_wavenumber_cm⁻¹": 407}, "end": {"hydrogen_is": "H on metal", "hydrogen": [{"nearest_O_Å": 2.411, "its_metals": "In at 1.89 Å (5 O), In at 1.99 Å (5 O)", "Bader_charge_e": -0.43}]}, "end_over_the_start_eV": {"r²SCAN": 0.17, "HSE06": 0.15, "DD-PBE0": 0.15, "HISS": 0.1, "HSE06, relaxed": 0.16}, "barrier_eV": {"r²SCAN": 1.03, "HSE06": 1.07, "DD-PBE0": 1.08, "HISS": 1.14, "HSE06, relaxed": 1.04}, "barrier's_range_across_methods": {"eV": 0.11, "percent_of_their_mean": 10}, "zero-point_change_eV": -0.03, "rates": {"100 °C": {"prefactor_THz": 11.0, "log10_of_the_rate_per_second": {"DD-PBE0": -1.6, "HISS": -2.4, "HSE06, relaxed": -1.0}, "range_in_decades": 1.4, "H's_rate_over_D's": 1.5}, "250 °C": {"prefactor_THz": 10.0, "log10_of_the_rate_per_second": {"DD-PBE0": 2.6, "HISS": 2.0, "HSE06, relaxed": 3.0}, "range_in_decades": 1.0, "H's_rate_over_D's": 1.4}, "400 °C": {"prefactor_THz": 9.9, "log10_of_the_rate_per_second": {"DD-PBE0": 4.9, "HISS": 4.5, "HSE06, relaxed": 5.2}, "range_in_decades": 0.8, "H's_rate_over_D's": 1.4}}, "notes": ["At the saddle, in r²SCAN and HSE06, the highest filled level lies over the conduction edge or within 0.3 eV of it, so in a larger cell the band may take its electrons."]}]}], "note_on_the_runs": "A run of rough relaxations has up to four, with the time of all and the steps of the longest.", "run_times": ["rough r²SCAN relaxations of a search, in our DFT code, 20 runs (181 atoms): 104 to 606 s each on 8 vCPUs (AMD EPYC).", "rough r²SCAN bands, with their saddles and descents, in our DFT code, 87 runs (181 atoms): 190 to 3,147 s each on 8 vCPUs (AMD EPYC, Intel Xeon).", "a rough r²SCAN saddle and its descents, in our DFT code, 2 runs (181 atoms): 618 to 675 s each on 4 vCPUs (AMD EPYC 9755).", "r²SCAN saddle search and single point, in our DFT code, 6 runs (181 atoms): 239 to 502 s each on 8 vCPUs (AMD EPYC, Intel Xeon).", "single points in HSE06, DD-PBE0, HISS, with the search for lower states, in our DFT code (181 atoms): 40 s on one H100.", "HSE06 saddle search and single point, in our DFT code (181 atoms): 30 s on one H100.", "r²SCAN relaxation and single point, in our DFT code, 5 runs (181 atoms): 195 to 267 s each on 8 vCPUs (AMD EPYC).", "single points in HSE06, DD-PBE0, HISS, with the search for lower states, in our DFT code, 9 runs (181 atoms): 38 to 113 s each on one H200.", "HSE06 relaxation and single point, in our DFT code, 5 runs (181 atoms): 21 to 22 s each on one H200.", "the whole cell's rough r²SCAN force constants, by finite differences, in our DFT code, 6 runs (181 atoms): 216 to 230 s each on one H200.", "the whole cell's rough r²SCAN force constants, by finite differences, in our DFT code, 4 runs (181 atoms): 224 to 244 s each on one H100.", "HSE06 saddle search and single point, in our DFT code, 4 runs (181 atoms): 29 to 37 s each on one H200.", "single points in r²SCAN, HSE06, DD-PBE0, HISS, with the search for lower states, in our DFT code, 5 runs (181 atoms): 42 to 59 s each on one H100."]}